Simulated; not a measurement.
{"material": "amorphous SiO₂/largely crystalline HfO₂ with an oxide layer of 75% Dy and 25% Nb", "family": "dipole layers between amorphous silica and largely crystalline hafnia", "design": {"dopant": "Dy", "codopant": "Nb", "share": 25}, "added_cations_1e14_per_cm2": {"Dy": 5.44, "Nb": 1.81}, "method": "Learned potentials made this structure. NEP89 quenched the two films, and PET-MAD relaxed them, and then, with every mass set to 25 u, melted the middle of the stack at 5000 K, held it at 3200 K for 4.5 ps, cooled it to 1400 K in 9 ps and then to 100 K, and relaxed it. r²SCAN in our DFT code at 500 eV (PAW, Γ point, dipole correction) then relaxed it for up to 12 steps, towards 0.12 eV/Å. Atoms tagged 0 stayed where the potentials put them, and those tagged 2 moved as one body. The undoped stacks' and crystalline oxides' values were calculated beforehand in our DFT code, with the same PAW files. A threshold shift is the vacuum step of a blank, which is the same stack with a layer of HfO₂, less this stack's. The learned potential is poor for open 4f shells, so it melted Y in place of Dy, and only the DFT relaxation tells the two apart. There Dy is trivalent, with its 4f electrons held in the core, so their levels are left out of the gap.", "check_against_measurements": "This method missed its check: for six elements, differences between mean shifts were 0.32 V off, where 0.25 was allowed and predicting no change gives 0.44. That supports a large change's direction, and not its size. The other quantities are unchecked. Measured with Dy alone, in other stacks: about −0.25 V from a 1 nm cap, of which an unknown share reached the interface (Van Elshocht et al., Journal of Vacuum Science and Technology B 27, 209, 2009). No measured shift was compared for Nb.", "limits": "There is no silicon channel, gate metal or fixed charge, and the layer was put at the interface by hand. The potentials have no explicit long-range electrostatics. PET-MAD's energies favour large dipoles more than r²SCAN's do, so it probably exaggerates differences between layers. The slab's free faces can set its gap. The melt's height is fixed by an assumed volume for each oxide, which the added thickness mostly repeats.", "note": "This is one small glass. Its step scatters from glass to glass by 0.6 to 1.2 V, depending on the layer, so only the mean of many is a prediction. A state's shares are as our DFT code divides it among the atoms, and another division would give other shares.", "caution": "Some of these results are doubtful; see the notes after them.", "zero_of_the_shifts": "The blank only adds HfO₂ to HfO₂, which should shift nothing, yet its vacuum step lies 0.26 ± 0.05 V from that of the stack with no layer, for an unknown cause. So the zero of these shifts is unsure by about that much, and those from the blank were mostly more negative than the measured ones.", "threshold_shift_of_all_cells_V": {"mean": -0.32, "standard_error": 0.066, "cells": 128, "mean_from_the_stack_with_no_layer": -0.056}, "r2SCAN": {"vacuum_step_hafnia_less_silica_eV": -0.341, "slab_gap_eV": 3.259, "highest_filled_state_shares": {"O": 0.96, "Si": 0.0, "Hf": 0.03, "Nb": 0.0, "Dy": 0.01}, "lowest_empty_state_shares": {"O": 0.36, "Si": 0.0, "Hf": 0.11, "Nb": 0.5, "Dy": 0.03}, "threshold_shift_V": -0.426, "largest_force_left_eV_per_angstrom": 0.098, "dopants": {"Dy": {"effective_coordination_number": 5.07, "oxygen_bond_angstrom": 2.26, "share_of_its_oxygens_on_Si": 0.24, "share_of_its_oxygens_on_Hf": 0.68}, "Nb": {"effective_coordination_number": 3.91, "oxygen_bond_angstrom": 1.901, "share_of_its_oxygens_on_Si": 0.0, "share_of_its_oxygens_on_Hf": 0.8}}, "Si_O_Si_bridges": 46, "oxygens_on_one_Si": 4, "O_O_bonds": 0}, "structure_from_the_learned_potentials": {"cell_angstrom": [10.5, 10.5, 30.0], "elements": "O Si Si O O Si Si O O Si O O O O O O Si Si O O O O O Si O O O O O Si O O Si Si Si O O O O O Si O Si O O Si O Si O O O O O O Si Si Si O Si O Si O O O O O Si Si Si O O O O O Hf O O O O O Hf O Hf O Hf O O O O Hf O O O O O Hf O Hf Hf O Hf O O Hf Hf O O O O Hf O O Hf O O Hf Hf O Hf Hf O Hf Hf O O O Hf O O O O Hf O Hf O O Hf Hf O O O O O O O O Nb O Dy O O O O O Dy Dy O Dy Dy Dy O O O O Nb O", "tags": "1000100101101101111100110000111110100111001011001001100111001011001001112222122121212212112222211222212112121122122112121111112121122112221111111111111111111111111111", "positions_angstrom": [[3.936, 10.28, 11.653], [0.858, 0.258, 6.844], [0.683, 7.931, 6.496], [0.767, 7.976, 8.126], [7.682, 2.04, 13.195], [5.648, 7.048, 6.75], [1.409, 3.101, 6.909], [4.161, 5.922, 12.642], [6.904, 7.275, 5.698], [3.654, 1.294, 12.222], [1.444, 10.306, 12.061], [8.52, 2.298, 8.371], [5.214, 1.811, 12.545], [6.946, 10.207, 12.247], [2.857, 6.079, 8.215], [3.052, 1.331, 13.723], [2.603, 6.476, 12.405], [6.71, 1.3, 12.115], [8.092, 7.939, 11.286], [2.255, 8.836, 10.073], [10.346, 3.455, 6.65], [1.143, 9.414, 5.962], [8.217, 8.618, 20.311], [10.31, 9.98, 11.829], [4.306, 6.373, 6.094], [8.108, 4.556, 7.15], [7.948, 8.412, 7.783], [8.141, 2.042, 5.898], [9.684, 0.989, 11.95], [7.822, 2.744, 9.753], [9.506, 5.63, 11.764], [2.278, 6.264, 10.817], [5.345, 6.445, 11.66], [8.178, 8.204, 6.162], [6.775, 8.908, 11.313], [1.36, 10.481, 8.366], [1.685, 6.778, 5.968], [2.835, 2.026, 11.006], [6.434, 9.374, 9.799], [2.689, 8.11, 12.621], [8.206, 0.493, 6.452], [6.148, 6.028, 7.898], [9.312, 1.859, 13.282], [6.993, 0.261, 7.546], [9.874, 1.273, 14.643], [2.65, 9.315, 11.547], [1.627, 2.932, 8.496], [8.802, 3.104, 6.975], [10.199, 9.463, 10.27], [5.395, 8.51, 7.48], [6.852, 3.969, 9.401], [8.966, 3.32, 10.708], [4.783, 6.37, 10.133], [9.749, 0.4, 6.966], [2.838, 5.842, 6.622], [2.198, 3.166, 10.027], [8.196, 6.336, 11.068], [6.811, 5.72, 11.722], [6.639, 9.308, 8.215], [1.596, 1.596, 6.276], [10.058, 4.101, 11.552], [2.412, 4.269, 6.336], [5.594, 8.017, 11.956], [6.989, 1.645, 10.561], [9.667, 7.594, 5.972], [8.064, 9.692, 5.457], [3.345, 5.763, 9.709], [0.899, 9.18, 9.217], [7.376, 5.182, 8.467], [8.316, 6.049, 9.469], [0.983, 3.85, 10.877], [3.45, 4.16, 9.842], [4.564, 6.563, 22.732], [4.233, 8.312, 24.543], [3.085, 10.063, 24.117], [7.042, 4.813, 24.496], [5.637, 1.26, 20.802], [9.486, 8.316, 24.54], [7.085, 10.066, 22.537], [0.431, 1.157, 20.929], [0.421, 1.313, 23.01], [0.63, 4.884, 20.962], [5.678, 4.812, 23.018], [0.659, 8.378, 20.782], [3.088, 3.062, 24.114], [1.79, 4.818, 24.493], [3.097, 3.259, 19.699], [7.091, 6.557, 22.535], [5.392, 10.29, 15.808], [6.716, 10.024, 20.362], [4.561, 3.063, 22.724], [4.559, 10.066, 22.732], [9.812, 6.566, 22.727], [1.789, 1.313, 24.483], [9.486, 4.818, 24.543], [9.882, 9.995, 20.334], [3.784, 8.539, 17.995], [8.341, 6.563, 24.12], [5.676, 1.315, 23.022], [9.484, 1.309, 24.538], [8.339, 3.064, 24.125], [10.079, 9.23, 16.05], [1.836, 3.067, 22.53], [1.917, 9.743, 17.58], [9.315, 4.584, 18.036], [7.091, 3.064, 22.539], [1.498, 5.848, 13.322], [9.812, 3.067, 22.735], [1.049, 4.932, 18.441], [5.636, 8.907, 17.094], [9.805, 10.063, 22.722], [7.044, 8.313, 24.489], [0.992, 2.967, 20.238], [1.836, 10.06, 22.53], [1.84, 6.563, 22.53], [7.564, 2.774, 19.736], [7.152, 6.535, 20.255], [4.23, 1.318, 24.543], [4.313, 4.989, 19.632], [3.088, 6.562, 24.118], [5.709, 5.169, 20.993], [2.152, 3.584, 17.332], [4.354, 1.627, 19.075], [8.134, 2.633, 17.849], [3.877, 4.956, 17.634], [1.129, 7.79, 18.004], [0.426, 4.817, 23.016], [5.657, 3.264, 18.997], [1.792, 8.315, 24.487], [2.943, 0.09, 19.282], [10.423, 10.068, 18.458], [8.339, 10.062, 24.119], [7.042, 1.317, 24.498], [0.86, 6.508, 19.833], [5.55, 8.344, 20.837], [4.232, 4.809, 24.537], [0.425, 8.317, 23.012], [5.674, 8.314, 23.018], [2.323, 8.747, 15.789], [5.474, 3.85, 15.642], [5.8, 6.312, 18.76], [9.633, 3.248, 19.64], [5.186, 6.934, 16.138], [8.276, 0.81, 20.136], [9.997, 3.404, 13.071], [2.952, 6.538, 19.882], [5.793, 5.235, 16.794], [3.741, 2.131, 17.188], [4.685, 1.739, 15.24], [2.094, 4.868, 15.781], [1.46, 0.681, 16.311], [10.372, 3.579, 16.501], [9.449, 6.598, 18.92], [10.021, 9.094, 13.094], [3.383, 8.685, 20.339], [9.948, 1.43, 16.959], [7.618, 5.188, 16.972], [2.83, 6.84, 16.658], [1.078, 9.989, 14.479], [0.224, 4.969, 14.771], [9.83, 6.415, 16.195], [1.117, 2.189, 18.372], [7.674, 8.395, 17.311], [5.743, 10.364, 18.612], [9.528, 7.938, 17.2], [7.882, 4.806, 19.742]]}, "structure_after_r2SCAN": {"cell_angstrom": [10.5, 10.5, 30.0], "elements": "O Si Si O O Si Si O O Si O O O O O O Si Si O O O O O Si O O O O O Si O O Si Si Si O O O O O Si O Si O O Si O Si O O O O O O Si Si Si O Si O Si O O O O O Si Si Si O O O O O Hf O O O O O Hf O Hf O Hf O O O O Hf O O O O O Hf O Hf Hf O Hf O O Hf Hf O O O O Hf O O Hf O O Hf Hf O Hf Hf O Hf Hf O O O Hf O O O O Hf O Hf O O Hf Hf O O O O O O O O Nb O Dy O O O O O Dy Dy O Dy Dy Dy O O O O Nb O", "tags": "1000100101101101111100110000111110100111001011001001100111001011001001112222122121212212112222211222212112121122122112121111112121122112221111111111111111111111111111", "positions_angstrom": [[3.934, 10.264, 11.619], [0.858, 0.258, 6.844], [0.683, 7.931, 6.496], [0.767, 7.976, 8.126], [7.688, 2.023, 13.168], [5.648, 7.048, 6.75], [1.409, 3.101, 6.909], [4.149, 5.902, 12.62], [6.904, 7.275, 5.698], [3.662, 1.28, 12.183], [1.442, 10.288, 12.034], [8.52, 2.298, 8.371], [5.222, 1.802, 12.481], [6.941, 10.192, 12.236], [2.857, 6.079, 8.215], [3.07, 1.314, 13.683], [2.595, 6.465, 12.39], [6.721, 1.284, 12.087], [8.087, 7.924, 11.284], [2.254, 8.822, 10.058], [10.346, 3.455, 6.65], [1.143, 9.414, 5.962], [8.274, 8.565, 20.224], [10.31, 9.96, 11.811], [4.306, 6.373, 6.094], [8.108, 4.556, 7.15], [7.948, 8.412, 7.783], [8.141, 2.042, 5.898], [9.681, 0.965, 11.929], [7.826, 2.746, 9.751], [9.499, 5.611, 11.757], [2.272, 6.262, 10.802], [5.342, 6.431, 11.655], [8.178, 8.204, 6.162], [6.771, 8.887, 11.312], [1.36, 10.481, 8.366], [1.685, 6.778, 5.968], [2.838, 2.004, 10.968], [6.431, 9.358, 9.796], [2.696, 8.1, 12.603], [8.206, 0.493, 6.452], [6.148, 6.028, 7.898], [9.317, 1.826, 13.267], [6.993, 0.261, 7.546], [9.873, 1.221, 14.616], [2.649, 9.302, 11.529], [1.627, 2.932, 8.496], [8.802, 3.104, 6.975], [10.191, 9.46, 10.25], [5.395, 8.51, 7.48], [6.852, 3.969, 9.401], [8.974, 3.313, 10.697], [4.784, 6.368, 10.125], [9.749, 0.4, 6.966], [2.838, 5.842, 6.622], [2.199, 3.164, 10.022], [8.194, 6.323, 11.069], [6.806, 5.705, 11.717], [6.639, 9.308, 8.215], [1.596, 1.596, 6.276], [10.06, 4.087, 11.552], [2.412, 4.269, 6.336], [5.59, 8.001, 11.958], [7.01, 1.622, 10.535], [9.667, 7.594, 5.972], [8.064, 9.692, 5.457], [3.346, 5.759, 9.706], [0.899, 9.18, 9.217], [7.376, 5.182, 8.467], [8.316, 6.046, 9.466], [0.986, 3.841, 10.876], [3.452, 4.156, 9.843], [4.618, 6.504, 22.623], [4.288, 8.253, 24.434], [3.139, 10.004, 24.008], [7.096, 4.754, 24.387], [5.695, 1.204, 20.69], [9.541, 8.257, 24.431], [7.139, 10.007, 22.428], [0.476, 1.096, 20.82], [0.475, 1.254, 22.901], [0.671, 4.817, 20.858], [5.732, 4.753, 22.909], [0.708, 8.322, 20.684], [3.142, 3.004, 24.005], [1.844, 4.759, 24.384], [3.131, 3.189, 19.576], [7.145, 6.498, 22.426], [5.446, 10.254, 15.722], [6.776, 9.97, 20.258], [4.615, 3.004, 22.614], [4.614, 10.007, 22.623], [9.866, 6.508, 22.618], [1.843, 1.254, 24.374], [9.54, 4.759, 24.434], [9.935, 9.931, 20.251], [3.847, 8.479, 17.919], [8.395, 6.504, 24.011], [5.73, 1.256, 22.912], [9.538, 1.25, 24.429], [8.393, 3.005, 24.016], [10.099, 9.14, 15.959], [1.89, 3.008, 22.421], [1.966, 9.683, 17.511], [9.356, 4.552, 17.961], [7.145, 3.005, 22.429], [1.481, 5.836, 13.287], [9.866, 3.008, 22.625], [1.096, 4.884, 18.353], [5.684, 8.847, 16.983], [9.859, 10.004, 22.613], [7.099, 8.254, 24.379], [1.032, 2.906, 20.146], [1.89, 10.001, 22.42], [1.894, 6.504, 22.421], [7.605, 2.708, 19.626], [7.213, 6.48, 20.153], [4.284, 1.259, 24.433], [4.381, 4.9, 19.523], [3.142, 6.503, 24.009], [5.766, 5.111, 20.885], [2.185, 3.512, 17.259], [4.401, 1.548, 18.98], [8.148, 2.574, 17.743], [3.935, 4.876, 17.528], [1.185, 7.729, 17.95], [0.48, 4.758, 22.906], [5.692, 3.202, 18.898], [1.846, 8.256, 24.378], [2.992, 0.028, 19.194], [10.45, 9.974, 18.359], [8.393, 10.003, 24.01], [7.096, 1.258, 24.388], [0.93, 6.449, 19.765], [5.624, 8.269, 20.717], [4.286, 4.75, 24.428], [0.479, 8.258, 22.903], [5.728, 8.255, 22.909], [2.357, 8.67, 15.726], [5.538, 3.797, 15.547], [5.856, 6.221, 18.651], [9.682, 3.179, 19.516], [5.212, 6.89, 16.058], [8.333, 0.743, 20.008], [9.997, 3.37, 13.056], [3.017, 6.465, 19.743], [5.843, 5.187, 16.694], [3.784, 2.048, 17.095], [4.72, 1.708, 15.168], [2.13, 4.806, 15.706], [1.484, 0.606, 16.244], [10.425, 3.502, 16.446], [9.487, 6.546, 18.884], [10.018, 9.052, 13.052], [3.479, 8.601, 20.212], [9.963, 1.373, 16.932], [7.665, 5.142, 16.872], [2.861, 6.764, 16.649], [1.11, 9.918, 14.444], [0.241, 4.922, 14.764], [9.895, 6.344, 16.207], [1.16, 2.11, 18.28], [7.704, 8.339, 17.274], [5.779, 10.298, 18.516], [9.57, 7.904, 17.171], [7.923, 4.735, 19.627]]}, "notes_on_the_results": {"known_limit": "Where our DFT code holds a lanthanide's 4f shell in the core, it uses pslibrary's PAW files with an added f projector. That projector was set by agreement with VASP, so a repeat in VASP isn't wholly independent. "}, "run_times": ["melt and quench of 2 cells with the learned potential PET-MAD, 64 runs (166 atoms): 2,020 to 5,031 s each on 4 vCPUs (AMD EPYC, Intel Xeon).", "r²SCAN relaxation in our DFT code, 128 runs (166 atoms): 117 to 952 s each on 16 vCPUs (AMD EPYC, Intel Xeon).", "HSE06 single point in our DFT code, 4 runs (166 atoms): 514 to 1,185 s each on 16 vCPUs (AMD EPYC, Intel Xeon)."]}